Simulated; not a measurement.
{"formula": "NaSi3BO8", "space_group": "P-1", "property": "a first look at the mean thermal expansion and, from orthorhombic up, each axis's", "method": {"name": "quasi-harmonic phonons in a learned potential, starting from the crystal as relaxed in r²SCAN", "program": "the learned potential PET-OMAD", "settings": {"potential": "PET-OMAD"}, "run_in": "PET-OMAD", "by_quantity": ["bulk modulus: PET-OMAD, Reuss's bound at 300 K, on a structure that the potential relaxed and DFT didn't", "Grüneisen parameter: PET-OMAD, quasi-harmonic to first order, on a structure that the potential relaxed and DFT didn't, at 300 K", "heat capacity: PET-OMAD, quasi-harmonic to first order, at constant pressure, on a structure that the potential relaxed and DFT didn't, at 300 K", "linear thermal expansion: PET-OMAD, quasi-harmonic to first order, on a structure that the potential relaxed and DFT didn't, at 300 K; a mean over directions", "mean linear thermal expansion: PET-OMAD, quasi-harmonic to first order, on a structure that the potential relaxed and DFT didn't; a mean over directions"], "in_general": "The potential, not DFT, relaxes the crystal, whose phonons are calculated with it pulled and pushed. Grüneisen's relation gives the expansion, at the volume of 0 K. A potential's phonons can change erratically with strain. Which axis expands most is often wrong. The potential gives the forces and stresses. Our own scripts relax the crystal and take its compliance and force constants by finite differences, phonopy interpolates those, and the scripts sum over the modes.", "caveats": ["This first-order formula was chosen here over the full quasi-harmonic one because it matched measured expansions better, and this crystal may have been among those compared."]}, "structure": {"cell": {"a": 6.818, "b": 7.194, "c": 7.441, "alpha": 115.37, "beta": 100.68, "gamma": 107.03}, "sites": [["Na", "2i", 0.1322, 0.2629, 0.2483], ["Si", "2i", 0.2096, 0.8161, 0.1964], ["Si", "2i", 0.3192, 0.8028, 0.6009], ["Si", "2i", 0.3541, 0.5471, 0.8192], ["B", "2i", 0.2216, 0.173, 0.8523], ["O", "2i", 0.0035, 0.143, 0.8722], ["O", "2i", 0.2035, 0.7085, 0.3491], ["O", "2i", 0.2119, 0.9427, 0.7492], ["O", "2i", 0.2349, 0.6506, 0.982], ["O", "2i", 0.2721, 0.2801, 0.7303], ["O", "2i", 0.2748, 0.571, 0.6101], ["O", "2i", 0.3827, 0.3103, 0.0735], ["O", "2i", 0.4181, 0.0619, 0.3256]], "relaxed_in": "r²SCAN", "starting_structure": "a measured one from the Crystallography Open Database"}, "values": {"mean_linear_thermal_expansion_at_300_K_by_a_learned_potential_in_10⁻⁶/K": 7.9, "mean_linear_thermal_expansion_from_300_to_1000_K_by_a_learned_potential_in_10⁻⁶/K": 9.7, "mean_Grüneisen_parameter_at_300_K_by_a_learned_potential": 0.67, "thermal_pressure_coefficient_at_300_K_by_a_learned_potential_in_MPa/K": 1.46, "Reuss_bulk_modulus_at_300_K_by_a_learned_potential_in_GPa": "60.8 (and 62.9 at 0 K without vibrations)", "heat_capacity_at_constant_pressure_at_300_K_by_a_learned_potential_in_J/(K·mol_of_atoms)": 15.4, "thermal_expansion_along_a_at_300_K_by_a_learned_potential_in_10⁻⁶/K": null, "thermal_expansion_along_b_at_300_K_by_a_learned_potential_in_10⁻⁶/K": null, "thermal_expansion_along_c_at_300_K_by_a_learned_potential_in_10⁻⁶/K": null}, "notes_on_the_results": {"notes": ["Thermal expansion, quasi-harmonic to first order, in the learned potential PET-OMAD, which learned PBEsol. The potential itself relaxed the crystal, to 11.50 Å³ per atom, and every value here is for that structure, which DFT didn't relax. The phonons are on a dense mesh, with the crystal pulled and pushed a little. This tool gives the axes only where the symmetry is clearly orthorhombic or higher. It leaves out electrons, spins, defects, melting and other changes of phase, and any anharmonicity beyond the modes' shift with strain.", "At 300 K the mean linear coefficient is 7.9 × 10⁻⁶/K. The mean coefficient is 4.1 at 100 K, 6.6 at 200 K, 8.8 at 400 K, 9.4 at 500 K, 10.1 at 700 K, 10.5 at 1000 K and 10.7 at 1300 K, and averages 9.7 from 300 to 1000 K. The modes and the stiffness are kept as at 0 K, so a real crystal's coefficient usually rises further when hot.", "At 300 K the coefficient is the mean Grüneisen parameter, 0.67, times the heat capacity, 2.19 J/(K cm³), over three times the bulk modulus, 61.4 GPa by Reuss's bound, all at the volume that zero-point motion gives at 0 K. The first two multiply to the thermal pressure coefficient, by which the pressure rises at fixed volume: 1.46 MPa/K.", "The lowest third of the modes, at 172 cm⁻¹ on average and with 60% of their kinetic energy on O, have a Grüneisen parameter of 1.00, and add 6.0 × 10⁻⁶/K to the mean coefficient. For the middle third (454 cm⁻¹, 72% on O) those are 0.30 and 1.3, and for the highest (964 cm⁻¹, 53% on O) 0.41 and 0.6.", "Zero-point motion changes the static crystal's volume by +0.97%, and warming to 300 K by a further +0.44%. That takes the bulk modulus from the static crystal's 62.9 GPa to 60.8. The heat capacity at 300 K is 15.4 J/(K·mol of atoms) at constant volume, and 15.4 at constant pressure."]}, "run_times": {"this_calculation": ["The learned potential PET-OMAD, relaxation (26 atoms): 18 s on 4 vCPUs (AMD EPYC).", "The learned potential PET-OMAD, relaxation, and quasi-harmonic phonons in supercells (26-atom unit cell): 4.2 min on 4 vCPUs (AMD EPYC).", "Together these used 18 vCPU-minutes."]}}